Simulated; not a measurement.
{"material": "amorphous Hf₂Lu₂O₇ on 4H-SiC", "family": "amorphous insulators on GaN and silicon carbide", "design": {"channel": "4H-SiC", "host": "Hf", "guest": "Lu", "share": 0.5, "nitrogen": 0}, "what": "band alignment of amorphous Hf₂Lu₂O₇ on 4H-SiC(0001)", "method": "The line-up is the mean of 10 stacks in r²SCAN, and the insulator's edges are the median of 6 vibrating cells in dielectric-dependent PBE0. All were quenched with the learned potential PET-MAD. The channel's edges are HSE06's, with spin–orbit coupling. The code is our DFT code, but for the channel's lattice and spin–orbit shift and the permittivity, which are VASP's. The interfaces are abrupt, with no interlayer. A stack has a gap if r²SCAN gives it over 0.3 eV at its one k-point. The others are averaged in, and the barriers are unsound if they are the majority. The optical permittivity is from r²SCAN in VASP.", "check_against_measurements": {"summary": "Barriers for holes were compared with 18 photoemission values from three groups, mostly of simple oxides on GaN. A change of insulator within one group's values was 0.63 eV off, against 1.03 eV for predicting no change, but among the metal oxides alone it was hardly better than predicting no change. Barriers for electrons failed the same check (1.6 eV off, no better than no change), and oxynitrides, the interface's own dipole and the other properties are unchecked.", "properties": {"barrier for holes": {"bar": "missed, with an error in a change of 0.63 eV, where 0.5 was allowed and predicting no change gives 1.03", "least_change_taken_as_resolved": "0.65 eV"}}, "failed": {"barrier for electrons": "an error in a change of 1.63 eV, against a bar of 0.50 and 1.60 for predicting no change"}}, "known_limit": "Against 12 measured cases on GaN and SiC, ten of this method's conduction edges were within about 0.8 eV, as often high as low. MgO's was about 3 eV too low, and that of an oxide of Al and Ti 1.5 eV too high. So a change in the barrier for electrons between insulators was no better than predicting none.", "caveats": ["By our own rule, a cell is partly crystallised if its cations' strongest Bragg peak is over half a perfect crystal's. Glassy ones have 0.15 to 0.4 of it, and some lie between.", "The hybrid's gaps of these glasses can miss those of real films by about 2 eV either way. Silica's is 9.9 eV against a measured 8.9 (Afanas'ev and Stesmans, 2000), and MgO's barriers on GaN are 2.3 eV for holes and 0.1 for electrons, against a measured 1.2 and 2.8 (Supardan and colleagues, 2019)."], "against_photoemission": "This very pair wasn't compared. In the check's Al₂Hf₂O₇ on 4H-SiC, the insulator's conduction edge over the channel's valence edge is 0.24 eV below one group's measured value, and the barrier for holes is 1.01 eV above one group's measured value. In the check's HfO₂ on 4H-SiC, the insulator's conduction edge over the channel's valence edge is 0.23 eV above one group's measured value, and the barrier for holes is 0.57 eV above one group's measured value. This design may miss by another amount.", "percent_of_stacks_with_a_gap": 100.0, "channel_gap_ev": 3.137, "values": {"electron_barrier_ev": 0.647, "hole_barrier_ev": 2.245, "insulator_gap_ev": 6.029, "density_g_cm3": 9.002, "optical_permittivity": 3.816}, "standard_errors_of_sampling": {"electron_barrier_ev": 0.11, "hole_barrier_ev": 0.118, "insulator_gap_ev": 0.044, "density_g_cm3": 0.067, "optical_permittivity": 0.022}, "partly_crystallised_but_counted_with_the_rest": {"stacks": "0 of 10", "cells_of_the_glass": "0 of 6"}, "definitions": "The barrier for holes is the channel's valence edge less the insulator's, and that for electrons is the insulator's conduction edge less the channel's. By our own rule, the glass's valence edge passes over one filled level for every 20 anions, which in oxides usually puts it 0.2 to 0.7 eV under the highest, and with nitrogen can put it further. Its conduction edge passes over up to as many empty levels that are spread over fewer than ten atoms.", "run_times": ["r²SCAN and HSE06 on the channel's crystal in our DFT code (8 atoms): 8 s on 16 vCPUs (Intel Xeon).", "melt, quench and vibrations of the glass with PET-MAD, 6 runs (99 atoms): 1,200 to 2,535 s each on 4 vCPUs (AMD EPYC, Intel Xeon).", "r²SCAN relaxation of the glass in our DFT code, 6 runs (99 atoms): 207 to 644 s each on 16 vCPUs (AMD EPYC, Intel Xeon).", "levels of the glass in our DFT code, once with HSE06 and twice with dielectric-dependent PBE0, 6 runs (99 atoms): 538 to 1,775 s each on 16 vCPUs (AMD EPYC, Intel Xeon).", "melt and quench of the insulator on the channel with PET-MAD, 10 runs (268 atoms): 843 to 1,823 s each on 16 vCPUs (AMD EPYC, Intel Xeon).", "r²SCAN relaxation of the stack in our DFT code, 10 runs (364 atoms): 290 to 634 s each on 16 vCPUs (Intel Xeon)."]}